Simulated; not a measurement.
{"formula": "Sc2O3", "space_group": "Pna2_1", "property": "relaxed structure and formation energy", "method": {"name": "r²SCAN", "program": "dft", "known_error": "On oxides and halides in our tests, it missed measured formation enthalpies by 0.07 eV per atom and volumes by 1% on average. Its competing phases and elements may have used any of our builds. Put on one zero, their energies agreed within 0.13 meV per atom in nine of ten, but about one magnetic run in fifty ended in another state."}, "notes": ["A learned potential took the relaxation's first steps, and DFT finished it. No distortion of lower symmetry was looked for, except any that an order of spins or orbitals brings, so the crystal may be unstable against one.", "The hull is built from a list of measured and predicted phases of these elements, in the same method. Most of those were relaxed by a learned potential and then loosely by DFT, which in a few left the potential's cell as it was.", "In our tests the cohesive energies of 22 transition metals missed by 0.4 eV per atom on average, and a compound carries its elements' errors in proportion.", "A label such as Sc1 counts that element's sites, in the structure's order.", "The formation energy is relative to hcp Sc (ferromagnetic in r²SCAN, unlike the real metal; the moments lower that metal by about 40 meV per Sc atom) and O₂ molecules.", "The gap in r²SCAN is typically 20 to 30% too narrow, by our tests."], "structure": {"cell": {"a": 5.404, "b": 9.173, "c": 9.941}, "sites": [["Sc", "4a", 0.182, 0.0335, 0], ["Sc", "4a", 0.1862, 0.6608, 0.008], ["Sc", "4a", 0.1921, 0.3461, 0.7824], ["Sc", "4a", 0.1991, 0.3581, 0.201], ["O", "4a", 0.0128, 0.8281, 0.128], ["O", "4a", 0.0199, 0.4832, 0.632], ["O", "4a", 0.0442, 0.1754, 0.1428], ["O", "4a", 0.1518, 0.6658, 0.3685], ["O", "4a", 0.1546, 0.9919, 0.4095], ["O", "4a", 0.1576, 0.3394, 0.4005]], "relaxed_in": "r²SCAN", "before_relaxation": {"source": "a calculated one from the Alexandria database", "space_group": "Pna2_1", "cell": {"a": 5.438, "b": 9.271, "c": 10.022}, "sites": [["Sc", "4a", 0.1824, 0.0339, 0], ["Sc", "4a", 0.1878, 0.6607, 0.0095], ["Sc", "4a", 0.1933, 0.347, 0.7834], ["Sc", "4a", 0.1959, 0.3565, 0.2018], ["O", "4a", 0.0135, 0.8273, 0.1288], ["O", "4a", 0.0197, 0.4838, 0.6329], ["O", "4a", 0.0415, 0.1746, 0.1433], ["O", "4a", 0.1516, 0.6665, 0.3695], ["O", "4a", 0.1541, 0.9923, 0.4099], ["O", "4a", 0.1568, 0.3394, 0.4012]]}}, "values": {"formation_energy_eV_per_atom": -3.762, "energy_above_hull_meV_per_atom": 95, "cohesive_energy_eV_per_atom": 7.08, "band_gap_eV": 4.74, "gap_is_direct": false, "least_direct_gap_eV": 4.8, "density_g_per_cm3": 3.72, "volume_Å3_per_atom": 12.32, "magnetic_order": "none", "dimensions_of_bonding": 3, "is_polar": true, "nearest_neighbours_Å": {"Sc–O": 1.96}, "neighbours": {"Sc1 and Sc3": "6 O at 2.00 to 2.48 Å [ScO₆ octahedron, uneven bonds, angles 76 to 103°]", "Sc2": "6 O at 2.02 to 2.16 Å [ScO₆ octahedron, angles 80 to 100°]", "Sc4": "4 O (1 at 1.96, 1 at 1.98 and 2 at 2.00 Å) [ScO₄, with angles of 100 to 125°]", "O1": "5 Sc at 2.13 to 2.48 Å", "O2 and O6": "4 Sc at 2.00 to 2.21 Å", "O3": "3 Sc (1 at 1.96, 1 at 1.98 and 1 at 2.06 Å)", "O4 and O5": "3 Sc at 2.00 to 2.05 Å"}, "shortest_distances_of_other_pairs_Å": {"Sc–Sc": 3.16}, "lowest_mixture_of_other_formulas": [{"formula": "ScO2", "space_group": "Cmcm", "share_of_atoms": 0.6, "formation_energy_eV_per_atom": -2.855, "structure_is_from": "the Materials Project"}, {"formula": "ScO", "space_group": "Fm-3m", "share_of_atoms": 0.4, "formation_energy_eV_per_atom": -3.116, "structure_is_from": "the Materials Project"}], "energy_above_that_mixture_meV_per_atom": -803}, "measured": ["Measured on Sc2O3 (Ia-3): band gap 6.0 eV (approximate).", "Measured on Sc2O3 (cubic, Ia-3): band gap 6.0 eV.", "Measured on Sc2O3 (Ia-3): band gap 5.7 eV.", "Measured on Sc2O3 (Ia-3): cohesive energy 7.07 eV per atom (heats of formation).", "Measured on Sc2O3 (Ia-3): cohesive energy 7.03 eV per atom (with the zero-point motion left in, extrapolated to 0 K, from enthalpies of formation and atomisation).", "Measured on Sc2O3 (Ia-3): density 3.864 g/cm³ (powder, given as specific gravity).", "Measured on Sc2O3 (cubic, Ia-3): density 3860 kg/m³, or 3.86 g/cm³.", "Measured on Sc2O3 (cubic, Ia-3): density 3.864 g/cm³ (298 K).", "Measured on Sc2O3 (Ia-3): formation enthalpy -1908 kJ/mol.", "Measured on Sc2O3 (Ia-3): formation enthalpy -1918.8 kJ/mol (298 K).", "Measured on Sc2O3 (Ia-3): formation enthalpy -1906.7 kJ/mol (298 K).", "Measured on Sc2O3 (Ia-3): optical gap 5.65 eV (polycrystal, Tauc analysis of the UV absorption edge).", "Measured on Sc2O3 (Ia-3): volume 11.92 Å³/atom (diffraction).", "Measured on Sc2O3 (Ia-3): volume 11.80 Å³/atom (diffraction)."], "notes_on_the_results": {"notes": ["Through its 4 to 6 O, each Sc shares edges with 0 to 7 Sc, and corners with 5 to 10 Sc (Sc–O–Sc 109 to 170°).", "The crystal lies 95 meV per atom above another structure of this formula, a measured one (COD 4501808) in space group Ia-3. That structure has a formation energy of −3.857 eV per atom and 11.9 Å³ per atom, and is listed with 40 atoms in its primitive cell. On its own mesh of k-points, that structure's gap is 4.4 eV in r²SCAN.", "No moments survive from a start with parallel spins.", "The band gap is indirect, from Γ to a point near k = (0.5, 0.5, 0.33). The least direct gap lies at Γ. Here k is in the reciprocal axes of the conventional cell."]}, "run_times": {"relaxation_and_ground_state": ["The learned potential PET-MAD, first guess at the structure, which DFT may not use (40 atoms): 10 s on 4 vCPUs (AMD EPYC).", "r²SCAN single point, 2 runs (40 atoms): 13 s (24 k-points, spin-polarised) and 15 s (90 k-points) on 16 vCPUs (AMD EPYC).", "r²SCAN relaxation (40 atoms, 24 k-points, 5 steps): 14 s on 16 vCPUs (AMD EPYC).", "r²SCAN single point with band energies, 3 runs (40 atoms, 24 k-points): from 11 s (bands at 19 k-points) to 20 s (bands at 58 k-points) on 16 vCPUs, summing to 45 s.", "Together these used 24 vCPU-minutes."]}}